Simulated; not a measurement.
{"formula": "Cr2C", "space_group": "Pnnm", "property": "surface energy and work function", "of": {"face": "(1 1 0)", "termination": "Cr, with Cr at 0.96 Å and 2 C at 1.32 Å beneath it as cut"}, "method": {"name": "r²SCAN on a slab", "program": "dft", "known_error": "In our r²SCAN tests on four faces of Fe and Ni, work functions were 0.25 to 1.0 eV too low, and Fe's mean surface energy matched measurement; other magnets' are untested."}, "notes": ["The slab was started in the crystal's magnetic order, and no other was tried at the face.", "The surface stress is rough: in our test on one face of a metal, it went from 0.8 to 1.9 N/m with the mesh and the thickness.", "The moments are sizes, for each element's outermost atoms, however deep those lie. Each is within a sphere whose radius is about 0.4 of its atom's shortest bond, so a change in that bond at the face changes the value by that alone.", "The cut breaks 51.7 Cr–Cr (2.62 to 2.88 Å) and 10.3 Cr–C (2.02 Å) bonds per nm², for the two new faces together.", "The slab is bare and stoichiometric. A learned potential (PET-OMat) chose its cut and starting positions, from which r²SCAN relaxed it. A reconstruction may have been missed, and no other thickness was tried.", "The remaining notes are on the crystal's structure and ground state.", "r²SCAN puts the magnetic metals Cr, Fe and Co too low in energy beside many of their compounds, so one that has been made can seem unstable, most of all where that element is among its competing phases.", "r²SCAN can give a metal moments that are too large, or that the real one lacks, and can choose the wrong order."], "structure": {"cell": {"a": 4.53, "b": 4.77, "c": 2.941}, "sites": [["Cr", "4g", 0.2453, 0.3545, 0], ["C", "2a", 0, 0, 0]], "relaxed_in": "r²SCAN", "starting_structure": "a calculated one from the Alexandria database", "slab": {"atoms": 24, "thickness_A": 13.1, "surface_cell": {"a": 2.94, "b": 6.58, "gamma": 90.0}}}, "values": {"surface_energy_J_per_m2": 2.35, "work_function_eV": 4.16, "tensile_surface_stress_averaged_over_directions_N_per_m": 1.5, "outer_atoms_move_out_from_slab_middle_A": {"Cr": 0.04}, "moment_within_spheres_of_topmost_atoms_μB": {"Cr": 2.94}, "their_moment_within_spheres_in_the_crystal_μB": {"Cr": 1.89}}, "ground_state": {"method": "r²SCAN", "program": "dft", "energy_above_hull_meV_per_atom": 13, "magnetic_order": "antiferromagnetic"}, "notes_on_the_results": {"notes": ["The remaining notes are on the crystal's structure and ground state.", "Another structure of this formula, one built by analogy with a form of V₂C, in space group Pbcn, lies 8 meV per atom below the crystal."]}, "run_times": {"this_property": ["The learned potential PET-OMat, first guess at the structure, which DFT may not use (6 atoms): 9 s on 4 vCPUs (Intel Xeon).", "The learned potential PET-OMat, screening and relaxations of candidate slabs, 3 runs (at most 96 atoms): from 33 s (1 face) to 2.7 min (14 faces) on 16 vCPUs (AMD EPYC), summing to 3.9 min.", "r²SCAN relaxation in a fixed cell, 3 runs (spin-polarised, cell with vacuum): from 64 s (18 atoms, 104 k-points, 5 steps) to 91 s (24 atoms, 78 k-points, 6 steps) on 16 vCPUs (AMD EPYC), summing to 4.0 min.", "r²SCAN single point, 6 runs (spin-polarised): from 24 s (6 atoms, 3,192 k-points) to 1.9 min (30 atoms, 120 k-points, cell with vacuum) on 16 vCPUs (AMD EPYC), summing to 5.2 min.", "Together these used 3.5 vCPU-hours.", "These runs were for 3 cuts of its faces together."]}}